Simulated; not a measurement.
{"title": "H₂O breaking the Si–Si back bond of (*Si)₃Si(NH₂), on Si(111), with one H on each top Si atom", "sort": "cleavage of a back bond", "process": "chemical etching, by neutral molecules or atoms in a vacuum, with no ions, light or solvent", "equation": "(*Si)₃Si(NH₂) + H₂O(g) → (*Si)₂Si(NH₂)(OH) + *SiH", "notation": "A star marks an atom that is bound to the rest of the solid, a dot a dangling bond, and (g) one molecule or atom in the gas.", "surface": "Si(111), with one H on each top Si atom. On the reacting Si atom, NH₂ took the place of H.", "molecules": ["H₂O, water"], "series": [{"series": "A molecule breaks one of a surface atom's bonds (the proton's relay: none; the surface: Si(111), with one H on each top Si atom; the site: 1; the bond: to *Si (a back bond); the atom's end groups: (NH₂); the atom's bonds to the solid: 3)", "what_changes": "the etchant", "here": "H₂O"}, {"series": "A molecule breaks one of a surface atom's bonds (the etchant: H₂O; the proton's relay: none; the surface: Si(111), with one H on each top Si atom; the site: 1; the bond: to *Si (a back bond); the atom's bonds to the solid: 3)", "what_changes": "the atom's end groups", "here": "(NH₂)"}, {"series": "A molecule breaks one of a surface atom's bonds (the etchant: H₂O; the proton's relay: none; the atom's end groups: (NH₂); the atom's bonds to the solid: 3; the kind of bond: one to the solid)", "what_changes": "the surface and its site, and where an atom has unlike bonds the one that breaks", "here": "Si(111), with one H on each top Si atom; site 1; (*Si)₃Si(NH₂); bond to *Si (a back bond)"}], "method": {"slab": "The slab was cut from the bulk crystal, with 3 bilayers and an H-capped back. The lowest bilayer and its H are held. For this record DFT relaxed all but the 27 held atoms of the slab's 74 (Si₅₄NH₁₉), in a periodic cell of 11.53 by 11.53 Å at 120° (1.15 nm²) that is 25 Å high. The cell's sides and the held atoms' places were set beforehand, with our DFT code, another plane-wave PAW code.", "dft": "Plane-wave PAW DFT in VASP 6.6.1, with a cutoff of 500 eV, a 2×2 mesh of k-points shifted from Γ by 0.5 and 0.5 of a step, Gaussian smearing of 0.01 eV and a dipole correction. Each gas is one molecule in a box, at the same cutoff. The PAW datasets are VASP's H_GW, N_GW_new, O_GW_new and Si, whose projectors are applied in real space on slabs. Structures were converged on r²SCAN+rVV10's own forces, to 0.03 eV/Å unless a doubt says otherwise, by our optimiser, in which a learned potential only chooses the next point. Each energy is then a single point from a fresh start, with its total moment held at a whole number. Where a closed shell on a slab had orbitals that polarise easily, or a narrow gap, a start with opposed moments was tried too, and a triplet if that won, if the gap was narrow or, in r²SCAN+rVV10, if one atom had filled and empty levels close together. A molecule with a small gap was tried at other total moments. Other methods began from r²SCAN+rVV10's moments, and on a slab kept an open shell's total. The lowest state is given, and that search can miss a lower one. The values in HSE06-D3(BJ), rev-vdW-DF2 and RPBE are such single points on r²SCAN+rVV10's structures, and not those methods' own minima or saddles. RPBE has no dispersion term, so can put a state that dispersion binds, as it does a large adsorbed molecule, far too high. Short launches in RPBE start each run, seed its spins, and print the charges of r²SCAN+rVV10's orbitals, which they then hold still. Their energies and forces, of which VASP can warn, aren't used. HSE06's exact exchange is on VASP's coarser grid (PRECFOCK = Fast), which by an estimate puts about 1% of such cases off by 0.02 to 0.05 eV, or over 10% of a small value.", "search": "Paths were searched with the potential PET-MAD (PET-MAD-S 1.6, learned from r²SCAN without spin), with D3(BJ) added. From 3 choices of reacting atoms it relaxed 106 poses with the bonds half made, tried to climb from 12 of them to saddles, and drove the bonds from 10 other starts, and found 21 paths, repeats included. 3 of the lowest paths were then tried in DFT. The record gives one that runs downhill from the gas if there is one, and otherwise the lowest, preferring those without side reactions. Each saddle has a negative curvature in DFT, and was followed down on both sides. A lower path, or another reaction altogether, may exist. Any barrier between the gas and the path's start wasn't searched for in DFT. Beside those counts, a second search from 29 new starts, with another learned potential, offered DFT one further path. The path that is given came from it. The lowest product was also sought by a second search, from new starts.", "clusters": "A value “on a cluster” is the slab's in HSE06-D3(BJ), plus the named method's less HSE06-D3(BJ)'s on H19NOSi7, which is cut from each structure around the reacting atoms, with H on its 13 cut bonds. A gas is its own cluster. Those runs are PySCF's, all-electron and scalar-relativistic (X2C), with density fitting and no counterpoise correction. The functionals are in x2c-TZVPPall with added diffuse functions, and the VV10 and rVV10 terms are evaluated on densities that were converged without them. CCSD(T) is on restricted Hartree–Fock orbitals in x2c-TZVPPall, with a frozen core, and without the empty natural orbitals that MP2 and HSE06 hardly fill. MP2 adds those orbitals and the step to x2c-QZVPPall with diffuse functions, without extrapolating. Whatever the cluster leaves out, such as most of a molecule's binding by dispersion, stays the hybrid's. As a test of the cut, the change from r²SCAN+rVV10 to HSE06-D3(BJ) in the barrier differs by 0.01 eV between cluster and slab, or 1% of that value. In six steps of deposition, ωB97M-V's values on a cluster lay a mean 0.07 eV (6%) from its values on the whole slab in our DFT code, mostly binding more, and 0.19 eV (25%) for one adsorption.", "zero_point_terms": "They are harmonic, from the vibrations of 15 atoms at and around the reacting bonds, with all the others held. DFT's are from central differences of 0.03 Å, which soften the turning of an X–H, so that a free H₂'s or HF's reads up to about 200i cm⁻¹. "}, "known_errors": ["Where 17 saddles from the same search were set against experiments, mostly for small molecules on silicon and metals, r²SCAN+rVV10's energy from the gas was off by 0.38 eV on average (70% of their mean size), and too low in 16. Against seven measured activation energies of eliminations from silanes, halodisilanes and germanes in the gas, r²SCAN+rVV10 with zero-point terms was off by 0.18 eV on average (8%), and missed our mark on the changes between like reactions (0.28 eV off, or about 100% of their mean size). On those molecules ωB97M-V (7%) and CCSD(T) (5%) met our marks. The highest step of one atom's removal didn't predict the measured activation energies of eight whole etches of Si and SiO₂, and missed our mark. Three of those, all by halogens or their atoms, had a stage for which no path to a stable product was found, and the other five were off by 0.8 eV on average (about 80%). These checks, and any counts of repeated searches, are from calculations in our DFT code, another code. The quickest 26 of 28 steps that were searched afresh in both codes had the same sort of outcome, though in one a search found only a part of the path. Their r²SCAN+rVV10 barriers and other energies differed by a mean 0.018 eV (under 2%), and by at most 0.05 eV but for two reaction energies (0.13 and 0.28 eV), whose searches probably found different products. The other 2 weren't compared.", "In a random 44 steps with a whole barrier, a harder search from another seed moved that by a mean 0.04 eV (3%), and lowered no highest saddle by over 0.05 eV, but in two it found only a barrier 0.3 or 0.5 eV (5 or 48%) higher. Of eight with a partial or stray path, it lowered one by 1.05 eV (75% of those barriers' mean). Of 11 with no barrier, it gave a saddle in one. ", "Energies are electronic ones, extrapolated to no smearing, with no zero-point, thermal or entropy terms and no spin–orbit coupling. They hold for this slab and coverage, and the slab's size wasn't varied for this case."], "reacting_bonds": {"mechanism_searched": "The reacting Si atom gains OH, and the Si atom from which it parts gains H.", "site_and_mechanism": "directly", "bonds_to_form": ["Si46–O75", "Si37–H76"], "bonds_to_break": ["O75–H76", "Si46–Si37"]}, "outcome": "One saddle was found on the path.", "values": [{"quantity": "barrier", "definition": "The energy of the saddle less that of the path's start.", "eV": {"r²SCAN+rVV10": 1.91, "CCSD(T) on a cluster": 2.16, "HSE06-D3(BJ)": 2.04, "rev-vdW-DF2": 1.9, "RPBE": 2.24, "ωB97M-V on a cluster": 2.02}, "agreement": "The slab's 3 methods with dispersion span 0.14 eV, or 7% of r²SCAN+rVV10's value.", "zero_point_term_to_add_eV": {"r²SCAN+rVV10": -0.08}}, {"quantity": "saddle's energy from the gas", "definition": "The energy of the saddle less that of the reactants apart. It's negative where the saddle lies below the gas's level.", "eV": {"r²SCAN+rVV10": 1.63, "CCSD(T) on a cluster": 1.91, "HSE06-D3(BJ)": 1.75, "rev-vdW-DF2": 1.62, "RPBE": 2.16, "ωB97M-V on a cluster": 1.77}, "agreement": "The slab's 3 methods with dispersion agree on the sign, and span 0.13 eV, or 8% of r²SCAN+rVV10's value. RPBE, without dispersion, has the same sign as r²SCAN+rVV10.", "zero_point_term_to_add_eV": {"r²SCAN+rVV10": 0.0}}, {"quantity": "reverse barrier", "definition": "The energy of the saddle less that of the path's end.", "eV": {"r²SCAN+rVV10": 1.65, "CCSD(T) on a cluster": 1.87, "HSE06-D3(BJ)": 1.6, "rev-vdW-DF2": 1.57, "RPBE": 1.55, "ωB97M-V on a cluster": 1.84}, "agreement": "The slab's 3 methods with dispersion span 0.08 eV, or 5% of r²SCAN+rVV10's value.", "zero_point_term_to_add_eV": {"r²SCAN+rVV10": -0.04}}, {"quantity": "adsorption energy", "definition": "The energy of the path's start less that of the reactants apart. It's negative where the gas binds, before it reacts. Only places near the reacting sites were searched.", "eV": {"r²SCAN+rVV10": -0.28, "CCSD(T) on a cluster": -0.25, "HSE06-D3(BJ)": -0.29, "rev-vdW-DF2": -0.27, "RPBE": -0.08, "ωB97M-V on a cluster": -0.25}, "agreement": "The slab's 3 methods with dispersion agree on the sign, and span 0.02 eV, or 7% of r²SCAN+rVV10's value. RPBE, without dispersion, has the same sign as r²SCAN+rVV10.", "zero_point_term_to_add_eV": {"r²SCAN+rVV10": 0.08}}, {"quantity": "reaction energy", "definition": "The energy of the path's end less that of the reactants apart. It's negative where the step releases energy. The product is the minimum in which this path ends, and may not be the lowest.", "eV": {"r²SCAN+rVV10": -0.02, "CCSD(T) on a cluster": 0.04, "HSE06-D3(BJ)": 0.14, "rev-vdW-DF2": 0.06, "RPBE": 0.61, "ωB97M-V on a cluster": -0.07}, "agreement": "The slab's 3 methods with dispersion lie on both sides of zero, and span 0.16 eV.", "zero_point_term_to_add_eV": {"r²SCAN+rVV10": 0.04}}], "rate_constants": {"about": "log₁₀ of rates in s⁻¹ over one saddle at one site, by harmonic transition-state theory. Each takes its method's energies, and r²SCAN+rVV10's quantum vibrations of the atoms that the zero-point terms cover, with those under 50 cm⁻¹ raised to that. The spread is that of the methods with dispersion. It isn't the whole error, since tunnelling, other paths, anharmonic motion and the other atoms' entropy are left out. None is given where a barrier is too low for the theory, or from a molecule that the method binds by under 3kT. They haven't been checked against measurements, and aren't rates of growth or etching.", "tables": [{"of": "From the gas over the saddle. It's for a free site and an ideal gas at 1 Torr, and holds while adsorbed molecules mostly desorb again. None is given where they would mostly fill the site.", "rates": [{"celsius": 25, "log10_per_second": {"r²SCAN+rVV10": -25.4, "CCSD(T) on a cluster": -30.1, "HSE06-D3(BJ)": -27.3, "rev-vdW-DF2": -25.3, "RPBE": -34.4, "ωB97M-V on a cluster": -27.7}, "spread_in_decades": 4.8}, {"celsius": 250, "log10_per_second": {"r²SCAN+rVV10": -13.8, "CCSD(T) on a cluster": -16.5, "HSE06-D3(BJ)": -14.9, "rev-vdW-DF2": -13.8, "RPBE": -18.9, "ωB97M-V on a cluster": -15.1}, "spread_in_decades": 2.7}, {"celsius": 600, "log10_per_second": {"r²SCAN+rVV10": -7.5, "CCSD(T) on a cluster": -9.2, "HSE06-D3(BJ)": -8.2, "rev-vdW-DF2": -7.5, "RPBE": -10.6, "ωB97M-V on a cluster": -8.3}, "spread_in_decades": 1.7}]}, {"of": "From the path's start over the saddle. The molecule can desorb instead, so this doesn't rank gases by how readily they react.", "rates": [{"celsius": 25, "log10_per_second": {"r²SCAN+rVV10": -20.0, "CCSD(T) on a cluster": -24.2, "HSE06-D3(BJ)": -22.0, "rev-vdW-DF2": -19.7, "RPBE": null, "ωB97M-V on a cluster": -21.8}, "spread_in_decades": 4.5}, {"celsius": 250, "log10_per_second": {"r²SCAN+rVV10": -6.9, "CCSD(T) on a cluster": -9.3, "HSE06-D3(BJ)": -8.1, "rev-vdW-DF2": -6.7, "RPBE": null, "ωB97M-V on a cluster": -7.9}, "spread_in_decades": 2.6}]}, {"of": "Backwards from the path's end over the saddle.", "rates": [{"celsius": 25, "log10_per_second": {"r²SCAN+rVV10": -14.4, "CCSD(T) on a cluster": -18.2, "HSE06-D3(BJ)": -13.7, "rev-vdW-DF2": -13.1, "RPBE": -12.8, "ωB97M-V on a cluster": -17.6}, "spread_in_decades": 5.1}, {"celsius": 250, "log10_per_second": {"r²SCAN+rVV10": -2.6, "CCSD(T) on a cluster": -4.8, "HSE06-D3(BJ)": -2.2, "rev-vdW-DF2": -1.9, "RPBE": -1.7, "ωB97M-V on a cluster": -4.5}, "spread_in_decades": 2.9}, {"celsius": 600, "log10_per_second": {"r²SCAN+rVV10": 3.6, "CCSD(T) on a cluster": 2.3, "HSE06-D3(BJ)": 3.9, "rev-vdW-DF2": 4.1, "RPBE": 4.2, "ωB97M-V on a cluster": 2.5}, "spread_in_decades": 1.8}]}]}, "notes": ["A separate search over sites and conformers found no product of this equation alone that lies more than 0.05 eV below this path's."], "states": {"about": "All of these are r²SCAN+rVV10's, unless a key names another method. An atom's number is its place in the cell, and a bonded neighbour is any atom within about 1.3 times the sum of the covalent radii, which at a saddle can be a mere contact. Energies count from the surface before the step, with any arriving gas far away. An imaginary wavenumber is from DFT's curvature along a direction that the optimiser's model gave, so its size is roughly a lower limit. Stiff vibrations are the harmonic ones above 1300 cm⁻¹, of the atoms around the reacting bonds alone. A slab's gap and edges are those of the whole thin slab at its k-points, surface states and underside included, so they aren't the material's own. Those points omit Γ, so they can overstate even the slab's gap, and serve only to compare states. Where a molecule has no bound empty level, its LUMO is a state of its box. The dipole is the whole cell's, and is positive where its positive end is on top. Bader's charges are left out where their basins were doubtful, and on a slab with covalent bonds between like atoms, where their signs can mislead. Hirshfeld's are on another scale, and are usually several times smaller. ", "in_order": [{"state": "the surface before the step", "is": "a minimum", "lengths_Å": {"Si46–Si37": 2.35}, "stiff_vibrations_per_cm": [1563, 2130, 2148, 3514, 3602], "bonded_neighbours_Å": {"Si37": "Si46 2.35, Si50 2.35, Si49 2.35, Si31 2.35", "Si46": "N72 1.73, Si37 2.35, Si45 2.35, Si43 2.36"}, "hirshfeld_charges_e": {"Si37": 0.0, "Si46": 0.14}, "gap_eV": {"r²SCAN+rVV10": 1.43, "HSE06-D3(BJ)": 1.85}, "band_edges_from_the_vacuum_eV": {"r²SCAN+rVV10": {"highest_filled": -4.8, "lowest_empty": -3.37}, "HSE06-D3(BJ)": {"highest_filled": -5.04, "lowest_empty": -3.19}}, "dipole_e_Å": 0.16}, {"state": "the arriving gas", "is": "a molecule of H₂O", "lengths_Å": {"O75–H76": 0.96}, "stiff_vibrations_per_cm": [1629, 3778, 3882], "bonded_neighbours_Å": {"O75": "H76 0.96, H77 0.96", "H76": "O75 0.96"}, "hirshfeld_charges_e": {"O75": -0.31, "H76": 0.15}, "homo_lumo_gap_eV": {"r²SCAN+rVV10": 7.19, "HSE06-D3(BJ)": 7.95}}, {"state": "the path's start", "is": "a minimum", "energy_eV": -0.28, "lengths_Å": {"Si46–O75": 4.25, "Si37–H76": 4.73, "O75–H76": 0.96, "Si46–Si37": 2.35}, "stiff_vibrations_per_cm": [1565, 1643, 2133, 2139, 3471, 3538, 3553, 3840], "bonded_neighbours_Å": {"Si37": "Si50 2.35, Si46 2.35, Si49 2.35, Si31 2.35", "Si46": "N72 1.75, Si37 2.35, Si45 2.35, Si43 2.36", "O75": "H76 0.96, H77 0.97", "H76": "O75 0.96"}, "hirshfeld_charges_e": {"Si37": 0.0, "Si46": 0.14, "O75": -0.32, "H76": 0.13}, "gap_eV": {"r²SCAN+rVV10": 1.43, "HSE06-D3(BJ)": 1.85}, "dipole_e_Å": -0.19}, {"state": "the saddle", "is": "a saddle", "energy_eV": 1.63, "lengths_Å": {"Si46–O75": 1.81, "Si37–H76": 1.85, "O75–H76": 1.1, "Si46–Si37": 3.21}, "angles_deg": {"H76–O75–Si46": 92, "Si37–Si46–O75": 64, "O75–H76–Si37": 163, "Si46–Si37–H76": 40}, "imaginary_wavenumber_per_cm": 427, "stiff_vibrations_per_cm": [1570, 1767, 2097, 2116, 3505, 3598, 3673], "bonded_neighbours_Å": {"Si37": "H76 1.85, Si31 2.31, Si50 2.32, Si49 2.34", "Si46": "N72 1.73, O75 1.81, Si45 2.34, Si43 2.35", "O75": "H77 0.97, H76 1.10, Si46 1.81", "H76": "O75 1.10, Si37 1.85"}, "hirshfeld_charges_e": {"Si37": -0.09, "Si46": 0.25, "O75": -0.14, "H76": 0.06}, "gap_eV": {"r²SCAN+rVV10": 1.16, "HSE06-D3(BJ)": 1.56}, "dipole_e_Å": 0.36}, {"state": "the path's end", "is": "a minimum", "energy_eV": -0.02, "lengths_Å": {"Si46–O75": 1.67, "Si37–H76": 1.49, "O75–H76": 2.34, "Si46–Si37": 3.33}, "stiff_vibrations_per_cm": [1566, 2111, 2147, 2163, 3505, 3600, 3790], "bonded_neighbours_Å": {"Si37": "H76 1.49, Si31 2.30, Si50 2.33, Si49 2.33", "Si46": "O75 1.67, N72 1.73, Si45 2.38, Si43 2.39", "O75": "H77 0.96, Si46 1.67", "H76": "Si37 1.49"}, "hirshfeld_charges_e": {"Si37": 0.06, "Si46": 0.27, "O75": -0.27, "H76": -0.09}, "gap_eV": {"r²SCAN+rVV10": 1.49, "HSE06-D3(BJ)": 1.91}, "dipole_e_Å": 0.24}]}, "structures": {"about": "Positions in Å of the reacting groups and the atoms that hold them, with the vacuum along +z. The minima and saddles are r²SCAN+rVV10's. The slab is periodic in its plane, so two bonded atoms may be printed a cell apart.", "the path's start": "Si31 5.76 5.55 11.41; Si37 5.77 5.54 13.76; Si43 1.94 5.54 13.74; Si45 3.85 2.21 13.77; Si46 3.86 4.43 14.55; Si49 7.70 4.44 14.52; Si50 5.77 7.76 14.52; N72 3.94 4.39 16.30; O75 5.96 3.04 17.97; H76 6.86 3.34 17.80; H77 5.42 3.50 17.30", "the saddle": "Si31 5.77 5.54 11.38; Si37 5.69 5.52 13.68; Si43 1.90 5.54 13.87; Si45 3.80 2.17 13.84; Si46 3.22 4.05 15.11; Si49 7.66 4.52 14.43; Si50 5.77 7.71 14.45; N72 2.30 3.72 16.55; O75 4.64 4.40 16.17; H76 5.22 4.83 15.34; H77 4.44 5.07 16.85", "the path's end": "Si31 5.84 5.60 11.29; Si37 5.81 5.58 13.60; Si43 1.86 5.49 13.90; Si45 3.77 2.19 13.88; Si46 3.29 4.11 15.22; Si49 7.61 4.41 14.49; Si50 5.70 7.72 14.49; N72 2.36 3.70 16.62; O75 4.65 4.71 15.98; H76 4.51 4.85 13.65; H77 4.45 5.01 16.87"}, "run_times": ["relaxations with the learned potential PET-MAD and D3(BJ) (74 atoms): 50 s on 8 vCPUs (Intel Xeon).", "search for the step's paths with the learned potential PET-MAD and D3(BJ) (77 atoms): 1,342 s on 16 vCPUs (AMD EPYC).", "starts for a second search with the learned potential PET-MAD and D3(BJ) (77 atoms): 214 s on 8 vCPUs (AMD EPYC).", "searches for saddles and their ends with a learned potential, and not DFT (77 atoms): 29 s on one shared H100.", "single points on a second search's paths with the learned potential PET-MAD and D3(BJ) (77 atoms): 55 s on 4 vCPUs (AMD EPYC).", "search for the lowest product with the learned potential PET-MAD and D3(BJ) (77 atoms): 206 s on 16 vCPUs (AMD EPYC).", "first guesses at the step's saddles with the learned potential PET-MAD and D3(BJ) (77 atoms): 142 s on 16 vCPUs (Intel Xeon).", "relaxations with a learned potential, and not DFT (77 atoms): 62 s on one shared H100.", "checks of the proposed structures with the learned potential PET-MAD and D3(BJ) (77 atoms): 17 s on 8 vCPUs (Intel Xeon).", "single points of a molecule or a capped cluster in HSE06-D3(BJ), ωB97M-V, r²SCAN+rVV10, in a triple-zeta basis, in PySCF, 5 runs (3 to 28 atoms): 12 to 294 s each on 8 vCPUs (AMD EPYC).", "CCSD(T) of a molecule or a capped cluster in a triple-zeta basis, with MP2 in a quadruple-zeta one, in PySCF, 4 runs (25 to 28 atoms): 685 to 1,378 s each on 16 vCPUs (AMD EPYC, Intel Xeon).", "CCSD(T) of a molecule or a capped cluster in a triple-zeta basis, with MP2 in a quadruple-zeta one, in PySCF (3 atoms): 6 s on 8 vCPUs (AMD EPYC)."]}